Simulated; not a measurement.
{"formula": "HfZn2Al5", "space_group": "C2/m", "property": "electric field gradients and quadrupole couplings", "method": {"name": "r²SCAN", "program": "dft", "known_error": "In our tests on 74 crystals, 83 quadrupole couplings of various elements lay typically 10% from the measured ones, and within 25% four times in five, though small ones can be far off."}, "notes": ["The gradients are for atoms at rest. Vzz is the tensor's principal value of largest size. A coupling is the size of eQVzz/h, for the isotope's tabulated quadrupole moment Q (Stone, IAEA, INDC(NDS)-0833, 2021). A site's number counts its element's sites in the structure's order.", "Spin–orbit coupling is left out, which can move the gradients at and beside Hf. In our tests it moved some heavy elements' by next to nothing, and Bi's in Bi₂Se₃ by over half."], "caution": "Some of these results are doubtful; see the notes after them.", "structure": {"cell": {"a": 5.71, "b": 5.489, "c": 8.647, "beta": 102.43}, "sites": [["Hf", "2a", 0, 0, 0], ["Zn", "4i", 0.2891, 0, 0.5215], ["Al", "2b", 0, 0.5, 0], ["Al", "8j", 0.1648, 0.2509, 0.7478]], "relaxed_in": "r²SCAN", "starting_structure": "a calculated one from the Alexandria database"}, "values": {"sites": {"Hf": {"Vzz_1e21_V_per_m2": -12.1, "asymmetry": 0.57, "isotope": "177Hf", "quadrupole_coupling_size_MHz": 983, "highest_NQR_line_MHz": 204}, "Zn": {"Vzz_1e21_V_per_m2": -4.6, "asymmetry": 0.74, "isotope": "67Zn", "quadrupole_coupling_size_MHz": 13.6, "highest_NQR_line_MHz": 3.74}, "Al1": {"Vzz_1e21_V_per_m2": 3.21, "asymmetry": 0.33, "Vzz_axis": "at 90° to its shortest bond (to Hf)", "isotope": "27Al", "quadrupole_coupling_size_MHz": 11.4, "highest_NQR_line_MHz": 3.34}, "Al2": {"Vzz_1e21_V_per_m2": 1.3, "asymmetry": 0.34, "Vzz_axis": "at 74° to its shortest bond (to Zn)", "isotope": "27Al", "quadrupole_coupling_size_MHz": 4.59, "highest_NQR_line_MHz": 1.35}}}, "ground_state": {"method": "r²SCAN", "program": "dft", "energy_above_hull_meV_per_atom": 66, "magnetic_order": "none"}, "notes_on_the_results": {"notes": ["By Löwdin's projections, Al1's p orbital along the axis of Vzz holds 0.57 electrons, and the two across it 0.75 each on average; Al2's p orbital along the axis of Vzz holds 0.76 electrons, and the two across it 0.85 each on average. These counts move charge from anions to cations, so they compare only between sites with like neighbours, and to about 0.03 electron. In our tests an imbalance of under 0.2 electron followed the gradient poorly.", "At Hf and Zn, a coarser mesh of k-points may change the gradient by up to a quarter, or by 0.04 × 10²¹ V/m² where it is small."]}, "run_times": {"this_property": ["r²SCAN single point with electric field gradients, 2 runs (8 atoms): 14 s (1,536 k-points) and 27 s (3,072 k-points) on 16 vCPUs (AMD EPYC).", "r²SCAN single point (8 atoms, 700 k-points): 11 s on 16 vCPUs (AMD EPYC).", "Together these used 14 vCPU-minutes."]}}